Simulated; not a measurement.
{"formula": "KHF2", "space_group": "I4/mcm", "property": "the electronic and static permittivities, Born charges and optical vibrations at Γ", "method": {"name": "the dielectric response, starting from the crystal as relaxed in revPBE+D3", "program": "our DFT code", "run_in": "revPBE+D3", "as_run": ["Our DFT code calculated the response to a field and the vibrations at Γ by perturbation theory in revPBE+D3, for the relaxed crystal."], "by_quantity": ["birefringence: revPBE+D3, of the electrons alone, at long wavelengths; in size", "refractive index: revPBE+D3, of the electrons alone, at long wavelengths"], "in_general": "Perturbation theory gives the electronic permittivity and, except in most magnets, the Born charges. Where it can't take the ground state's functional, another stands in. Harmonic vibrations give the ions' part. Against measurements, r²SCAN's electronic permittivity was typically 5% off (HSE06's 2%), at worst 31% high or 66% low, and the top frequency 3%. Across 120 crystals, r²SCAN's static permittivity was typically 4% off below 20, and 21% above. Our DFT code gives the electrons' response and force constants. A repeat uses VASP. Our own scripts take slopes where runs give only forces or Berry phases, impose symmetry and sum rules, find the modes, and apply Gonze and Lee's formulas."}, "notes": ["Our DFT code calculated the response to a field and the vibrations at Γ by perturbation theory in revPBE+D3, for the relaxed crystal."], "values": {"electronic_permittivity": 1.85, "static_permittivity": 6.7, "refractive_index": 1.361, "birefringence": 0.026, "lowest_optical_vibration_at_Γ_in_cm⁻¹": 97, "highest_vibration_at_Γ_without_the_longitudinal_shift_in_cm⁻¹": 1408, "highest_vibration_at_Γ_with_the_longitudinal_shift_in_cm⁻¹": 1718}, "structure": {"cell": {"a": 5.752, "c": 6.931}, "sites": [["K", "4a", 0, 0, 0.25], ["H", "4d", 0, 0.5, 0], ["F", "8h", 0.1412, 0.6412, 0]], "relaxed_in": "revPBE+D3", "starting_structure": "a measured one from the Crystallography Open Database"}, "notes_on_the_results": {"notes": ["Electronic permittivity ε∞, with the ions held: 1.88 in the plane of a and b and 1.81 along c, with a mean of 1.85. Well below the gap and above the vibrations, the mean gives a refractive index of 1.361, and the birefringence is 0.026, with the lower index for a field along c.", "Born charges in e, as means over directions: K +1.16, H +0.90 (principal values +0.30, +0.35 and +2.04), F −1.03 (principal values −1.52, −0.82 and −0.75).", "Static permittivity, with the ions free and the cell held: 7.48 in the plane of a and b and 5.11 along c, with a mean of 6.69. Of the 4.84 that the ions add to the mean, 2.70 comes from the vibration at 126 cm⁻¹ (kinetic energy 59% F and 41% K), 1.08 from that at 140 cm⁻¹ (50% K and 49% F) and 0.52 from that at 1408 cm⁻¹ (98% H). The polar vibrations' mean frequency, weighted by what each adds and taken over inverse squares, is 142 cm⁻¹.", "Optical vibrations at Γ, without the longitudinal shift, in cm⁻¹: 97 (×2), 106, 126* (×2), 132, 134 (×2), 140*, 145, 171* (×2), 188, 623, 631, 1218* (×2), 1224*, 1267, 1408* (×2). Those marked * are infrared-active. The lowest one's kinetic energy is 57% K and 43% F, and the highest one's 98% H. With the field that a long polar wave brings, the highest frequency in any direction is 1718 cm⁻¹."]}, "run_times": {"this_calculation": ["Our DFT code, revPBE+D3 DFPT Γ-point phonons, permittivity and Born charges with their ground state (8 atoms, 72 k-points): 40 s on 4 vCPUs (Intel Xeon)."]}}